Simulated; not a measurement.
{"title": "Electromigration: the electrons' wind on dissolved Ir as it jumps into a vacancy of Mo", "method": "Plane-wave PAW DFT, at 570 eV with a Fermi–Dirac smearing of 0.1 eV and no spin–orbit coupling, in a cell of 64 sites at the cold lattice. r²SCAN relaxed this named jump's ends, from shaken starts, and its path, by a nudged elastic band of five images, and searched its start and top for lower electronic states. Other routes through the crystal weren't searched here. On a spline through that band, and with no further relaxation, 9 images (half of them by symmetry) gave self-consistent Hamiltonians on 5×5×5 k-points, which the program projected on s, p and d orbitals on 2×2×2. The highest energy is that of a parabola through the top three. The wind is from our own script, and not from that program. It sets each Hamiltonian into the infinite crystal, solves for the scattered waves at the Fermi level (broadened by 0.06 eV) to all orders, fills them as a current would with one relaxation time for all, and sums their work on the atom and its yielding neighbours. Between images it interpolates the Hamiltonians by a cubic, and takes more points of that wherever the force peaks. PBEsol, RPBE and LAK take the same path, scaled to each one's own volume of the crystal, and start from the same spin state. This is a jump in the bulk, whereas atoms in a thin line mostly move along its boundaries and faces. LAK's energies aren't given.", "our tests": "From cells of 64 sites to ones of 108 or 125, r²SCAN's K changed by 1 to 11% for the own atoms of Al, Cu and Mo, by 9 µΩ·cm (over half of a value near zero) for Rh's, and by 40% for Ni in NiAl. From about 100 sites to twice as many, it changed by 7% for that jump and by 4% for one of Al in CuAl2. Twice as many images changed it by 2% or less for Mn in Cu and Nb in Al3Nb, by 3 and 12 µΩ·cm (17% and nearly all, of values near zero) for Ir in IrAl and Rh in RhSi, and by 6 to 48% for Co in Cu, Rh, Ir, W and Co2Si, whose electronic state seems to switch on the way. A band of 11 images changed it by at most 5% in five crooked jumps, and twice the broadening raised Mo's by 11%. On unrelaxed jumps in PBEsol, a rough second route through the program's own linear response gave the force at the top within about 15% in Cu and Al and 35% in Mo. The single relaxation time is untested, and matters most where electrons and holes nearly cancel.", "lab check": "This method missed its lab check. Against 14 firmly measured effective charges times resistivities, nearly all in noble or simple metals, the main method had the wrong sign in 1 (sodium, whose cold cell distorted), and erred by a factor of 1.7 on average, with a wrong sign counted as tenfold. Against 14 less certain ones it had the wrong sign in 4, and the factor was 3.3. In transition metals its sign was wrong in 3 of 4. Most measurements include the direct force, and laboratories differ severalfold. We found none for Ru, Mo, Rh, Ir, W or a compound.", "host": {"formula": "Mo", "structure": "bcc", "space group": "Im-3m (229)", "a, b and c in r²SCAN, Å": [3.151, 3.151, 3.151]}, "jump": {"sites": "from the Mo site to another", "length, Å": 2.73, "in units of a, b and c": [0.5, 0.5, 0.5]}, "result": {"about": "K is the current's work over the whole jump, divided by the jump's length, the charge e and the current density. It's negative where the atom is pushed along the electrons' flow, towards the anode, and K over the metal's resistivity is the wind's part of this jump's effective charge Z*. The field's direct force isn't in it. An element's measured Z* combines all the jumps that carry it through the crystal, and a solute's also has the flow of vacancies around it.", "the wind's coefficient K, in µΩ·cm, for a current along the jump": {"r²SCAN": -217, "PBEsol": -199, "RPBE": -211, "LAK": -237}, "K with the Fermi level 0.05 eV lower and higher, in r²SCAN": [-215, -213], "direction": "As calculated, with the current along the jump, the wind pushes it along the electrons' flow in each method, and their range is 18% of their mean. K's real sign may be the opposite, since this method often had the wrong sign against the few, uncertain measurements in transition metals.", "the size of its mean force at 10 MA/cm², in r²SCAN, eV/µm": 0.22, "the highest energy over the start, with no current, eV": {"r²SCAN": 1.16, "PBEsol": 1.04, "RPBE": 0.96}, "rates": {"about": "The common logarithm of (kT/h) exp(−E/kT), per second, for this jump once the vacancy is there, with the highest energy as E. The prefactor is assumed, so it may be a power of ten or two off. In our tests, larger cells changed such barriers by up to 7%, or by up to about 2.5 powers of ten at 105 °C.", "105 °C": {"r²SCAN": -2.6, "PBEsol": -1.0, "RPBE": 0.1}, "400 °C": {"r²SCAN": 4.5, "PBEsol": 5.4, "RPBE": 6.0}}}, "along the path, in r²SCAN": {"the atom's progress along the jump at each image, Å": [0.0, 0.35, 0.68, 1.02, 1.36, 1.71, 2.04, 2.38, 2.73], "energy at each image, eV": [0.0, 0.24, 0.64, 1.0, 1.16, 1.0, 0.64, 0.24, 0.0], "K in each stretch between images, µΩ·cm": [-350, -356, -109, -57, -57, -109, -356, -350], "its nearest atoms in r²SCAN, Å": {"at the start": ["4 Mo at 2.74", "3 Mo at 2.75", "3 Mo at 3.09", "2 Mo at 3.12", "1 Mo at 3.13"], "at the top": ["6 Mo at 2.66"]}, "the whole defect's resistivity, µΩ·cm per at.%": {"by our script, with Ziman's formula, along the jump": {"at the start": 7.77, "at the middle image": 12.1}, "at the start, as a mean over directions": {"by that formula": 7.7, "by the program's own solver, in r²SCAN": 6.89}}}, "series": ["The electrons' wind on dissolved Ir in conductors for wiring", "The electrons' wind on atoms that jump 2.73 Å into a vacancy of Mo"], "structures, in r²SCAN": {"crystal": {"primitive vectors, Å": [[-1.5755, 1.5755, 1.5755], [1.5755, -1.5755, 1.5755], [1.5755, 1.5755, -1.5755]], "atoms, Å": ["Mo 0 0 0"], "supercell, in primitive vectors": [[4, 0, 0], [0, 4, 0], [0, 0, 4]]}, "the jump's two sites, Å": [[0.0, 0.0, 0.0], [1.5755, 1.5755, 1.5755]], "the atom and its nearest at the start, from its first site": ["Ir 0.001 0.001 0.002", "Mo 1.594 1.593 -1.554", "Mo 1.593 -1.556 1.593", "Mo -1.555 1.594 1.594", "Mo -1.583 -1.583 -1.582", "Mo -1.58 -1.58 1.602", "Mo 1.602 -1.579 -1.579", "Mo -1.579 1.603 -1.58", "Mo 3.089 0.017 0.018", "Mo 0.019 0.017 3.09", "Mo 0.018 3.091 0.018", "Mo -3.124 -0.004 -0.005", "Mo -0.004 -3.124 -0.004", "Mo -0.004 -0.003 -3.124", "Mo -0.006 3.136 3.136", "Mo 3.138 -0.007 3.137"], "the atom and its nearest at the top, from its first site": ["Ir 0.788 0.788 0.788", "Mo 1.59 -1.617 1.591", "Mo 3.193 -0.013 -0.014", "Mo -1.617 1.588 1.59", "Mo -0.015 3.193 -0.016", "Mo 1.588 1.59 -1.619", "Mo -0.013 -0.014 3.194", "Mo 0.04 3.09 3.088", "Mo 1.536 -1.514 -1.513", "Mo -1.516 1.536 -1.514", "Mo 3.091 0.039 3.09", "Mo -1.516 -1.518 1.536", "Mo 3.092 3.093 0.04", "Mo -0.005 -0.003 -3.131", "Mo 1.58 1.579 4.707", "Mo -0.003 -3.132 -0.004", "Mo 1.579 4.708 1.579", "Mo -3.133 -0.004 -0.006", "Mo 4.708 1.58 1.582", "Mo 3.166 3.166 3.168", "Mo -1.591 -1.59 -1.592"]}, "run_times": ["r²SCAN relaxation of the perfect crystal (1 atoms): 5 s on 8 vCPUs (AMD EPYC).", "r²SCAN relaxations and nudged elastic band in the DFT code (63 atoms): 3,993 s on 16 vCPUs (AMD EPYC).", "r²SCAN single points along a jump, with their models in local orbitals, in the DFT code (63 atoms): 1,040 s on 16 vCPUs (Intel Xeon).", "PBEsol stresses of the perfect crystal, for its volume, in the DFT code (1 atoms): 10 s on 8 vCPUs (AMD EPYC).", "PBEsol single points along a jump, with their models in local orbitals, in the DFT code (63 atoms): 763 s on 16 vCPUs (Intel Xeon 6975P-C).", "RPBE stresses of the perfect crystal, for its volume, in the DFT code (1 atoms): 6 s on 8 vCPUs (AMD EPYC).", "RPBE single points along a jump, with their models in local orbitals, in the DFT code (63 atoms): 1,010 s on 16 vCPUs (Intel Xeon).", "LAK stresses of the perfect crystal, for its volume, in the DFT code (1 atoms): 7 s on 8 vCPUs (AMD EPYC).", "LAK single points along a jump, with their models in local orbitals, in the DFT code (63 atoms): 2,232 s on 16 vCPUs (Intel Xeon).", "r²SCAN residual resistivity in the DFT code (63 atoms): 115 s on 16 vCPUs (AMD EPYC)."]}